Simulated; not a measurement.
{"property": "adsorption energy beyond DFT", "adsorbate": "AlMe2Cl", "adsorbate_name": "chlorodimethylaluminium", "adsorbate_formula": "C2H6AlCl", "surface": "bare NiSi(010), in the setting Pnma, whose b is the shortest axis", "series": ["Adsorption of the methylaluminium chlorides on bare NiSi(010), in the setting Pnma, whose b is the shortest axis, changing the number of Cl", "Adsorption of compounds of Al on bare NiSi(010), in the setting Pnma, whose b is the shortest axis, changing the ligands", "Adsorption of AlMe2Cl on bare silicides and aluminides, changing the compound"], "definition": "The energy of the slab with one adsorbate, less those of the relaxed clean slab and the free adsorbate, so that a negative one means binding. It has no zero-point, thermal or spin–orbit term.", "slab": "The slab was cut from the bulk crystal, with 5 atomic layers. The lowest 2 are held at the bulk's places. Its cell has 40 Ni and 40 Si, and one adsorbate on one side, which is 0.89 per nm².", "structures": "A value beyond DFT is from single points on r²SCAN+rVV10's lattice and structures, and not at its own minimum. The structure with the adsorbate is the lowest found in which it stays whole, from poses that learned potentials proposed. Its Al is bonded to 2 Ni of the surface; its Cl is bonded to 1 Si of the surface; 1 of its C is bonded to 1 Ni of the surface.", "methods": {"RPA": "Exact exchange and the RPA's correlation on PBEsol's orbitals, with PAW, cutoffs of 570 eV for the orbitals and 200 eV for the response, and the DFT code's own corrections for that cutoff and for the mesh. It takes the whole slab, without spin, in a cell 24 Å high, with a shifted 2×2 mesh, and the free adsorbate in a box. The slab has Fermi–Dirac smearing of 0.1 eV.", "the functionals": "Plane-wave PAW DFT, with a dipole correction and Gaussian smearing of 0.2 eV, extrapolated to none. r²SCAN+rVV10 relaxed the slabs at a cutoff of 570 eV with a shifted 2×2 mesh, and their energies are single points with a shifted 3×3 mesh. rev-vdW-DF2 and vdW-DF2 each relaxed the lowest structure and its references again, with no search of its own (so a looser form may be lower in it) and with the slab scaled to its own lattice, at 510 eV (570 for vdW-DF2). The free adsorbate is in a box, at Γ with 0.01 eV of smearing, relaxed from a conformer that the learned potential OrbMol chose. The DFT code's cutoffs are the middle of a smooth edge, and its single points have its search for lower electronic states. The slab's runs have no spin."}, "known_errors": {"beyond DFT": "This sort of face and adsorbate is unchecked against measurements. In tests of convergence alone, a finer mesh or a higher response cutoff moved the RPA by 0.01 eV (1%) on average.", "the functionals": "This sort of face wasn't checked against measurements. On others r²SCAN+rVV10 mostly bound small adsorbates too strongly, with mean errors of 23% for atoms, radicals and CO on bare metals, 31% for other molecules there and 41% on bare conducting compounds. Against the RPA on its own structures, on Cu, Ru, Mo and TiN, r²SCAN+rVV10 bound molecules more strongly by 0.42 eV on average (44%, in 38 cases), and atoms and radicals by 0.45 eV (12%, in 17). rev-vdW-DF2 did so by 21% and 13%. In 70 random cases, two searches that were at least as thorough as this one differed by over 0.05 eV in five (by up to 1.2 eV, or about 50%), and in a sixth only one of them found a minimum with the molecule whole. So a lower structure is missed in a few per cent or more. In 25 cases, 1.3 to 2 times the area moved the energy by 0.02 eV on average (1%), and 0.19 at most. On ten metallic faces two more held layers moved CO's and O's energies by 0.06 eV on average (2%), and by 0.13 at most."}, "notes": ["This five-layer slab takes a (1×2) distortion of up to 0.5 Å, which is calculated and not a measured one, and an adsorbate can change it.", "The energies count from a single molecule, but its vapour can be largely dimers or larger clusters, from which it would bind less strongly.", "The energies here count from a higher, metastable form.", "In r²SCAN+rVV10 the search also met a lower product of a reaction, so the whole adsorbate is at best metastable."], "doubts": ["Some of these results are doubtful; see the notes after them."], "adsorption_energy_eV": {"RPA": -1.36, "r²SCAN+rVV10": -1.9, "rev-vdW-DF2": -1.6, "vdW-DF2": -0.64}, "agreement": "All the methods agree on the sign.", "structure": {"about": "In Å, from the slab's nearest atom, with z along the outward normal.", "cell_ang": [[10.179, 0.0, 0.0], [0.0, 11.095, 0.0], [0.0, 0.0, 28.0]], "adsorbate": ["Al 1.61 -0.20 1.83", "C 2.53 -1.02 3.33", "H 2.22 -0.57 4.28", "H 3.61 -0.92 3.23", "H 2.31 -2.09 3.38", "C -0.37 0.19 2.19", "H -1.20 0.66 1.64", "H -0.11 0.95 2.94", "H -0.78 -0.68 2.69", "Cl 2.24 2.17 1.82"], "nearest_atoms_of_the_slab": ["Ni 0.00 0.00 0.00", "Si 1.64 1.63 -0.26", "Ni 2.52 -0.62 -0.39", "Ni -2.55 -0.61 -0.40", "Si -3.44 1.56 -0.34", "Si -1.41 0.98 -1.64", "Si -0.83 -2.19 -0.33", "Si 1.81 -3.09 -0.29", "Si 4.19 4.36 -0.29", "Ni 2.60 3.28 -1.70", "Si 4.33 -2.08 -0.31", "Si 0.86 -0.81 -1.93"]}, "notes_on_the_results": {"doubts": ["In rev-vdW-DF2 an atom of the slab far from the adsorbate moved by 0.4 Å, so that value may depend on the size of the cell, and compare two forms of the slab."]}, "run_times": ["the RPA on PBEsol's orbitals, in the DFT code (90 atoms): 280 s on one H100.", "the RPA on PBEsol's orbitals, in the DFT code (80 atoms): 229 s on one H200.", "the RPA on PBEsol's orbitals, for the free adsorbate, in the DFT code (10 atoms): 28 s on one H100."]}